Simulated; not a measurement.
{"formula": "BaSrCa2Se4", "space_group": "P2/m", "property": "infrared spectrum", "method": {"name": "r²SCAN+rVV10, from the harmonic vibrations at Γ and the Born charges, with the response to a field in r²SCAN", "program": "dft", "known_error": "In our tests of r²SCAN on 200 measured infrared and Raman lines of 41 crystals, half of the frequencies were within 1.6% and nine in ten within 7%, soft ones worst, but no intensity was compared with a measurement."}, "notes": ["By symmetry, the optical modes are 4Ag + 2Bg, seen in Raman spectra alone; and 5Au + 10Bu, seen in infrared spectra alone.", "Only a few kinds of bond are examined in naming a mode's motion, so it may also stretch others.", "The lines are at their harmonic, transverse frequencies. Stability away from Γ wasn't calculated. Intensities are areas, averaged over directions and for a mole of the formula as it's written. A relative one has the largest as 100, and is null where symmetry forbids the line. Brackets give the direction of the field that is absorbed. Only the main shares of the kinetic energy are given.", "The remaining notes are on the crystal's structure and ground state.", "The gap in r²SCAN+rVV10 is typically 20 to 30% too narrow, by our tests."], "caution": "Some of these results are doubtful; see the notes after them.", "structure": {"cell": {"a": 7.554, "b": 4.358, "c": 7.575, "beta": 109.39}, "sites": [["Ba", "1a", 0, 0, 0], ["Sr", "1e", 0.5, 0.5, 0], ["Ca", "1f", 0, 0.5, 0.5], ["Ca", "1g", 0.5, 0, 0.5], ["Se", "2m", 0.2505, 0, 0.7324], ["Se", "2n", 0.264, 0.5, 0.2727]], "relaxed_in": "r²SCAN+rVV10", "starting_structure": "a calculated one from the Alexandria database"}, "values": {"infrared_active_lines": 15, "strongest_line_cm-1": 137, "its_intensity_km_per_mol": 413, "total_intensity_km_per_mol": 1980, "highest_polar_longitudinal_frequency_cm-1": 249, "lines": [{"frequency_cm-1": 67, "symmetry": "Bu (⊥ b)", "relative_intensity": 0, "raman_active": false, "kinetic_energy": "Se 43%, Ba 30%, Sr 20%"}, {"frequency_cm-1": 69, "symmetry": "Au (∥ b)", "relative_intensity": 0, "raman_active": false, "kinetic_energy": "Se 44%, Ba 32%, Sr 19%"}, {"frequency_cm-1": 97, "symmetry": "Bu (⊥ b)", "relative_intensity": 6, "raman_active": false, "kinetic_energy": "Ba 54%, Se 29%"}, {"frequency_cm-1": 105, "symmetry": "Ag", "relative_intensity": null, "raman_active": true, "kinetic_energy": "Se 100%", "motion": "stretches Sr–Se and Ca–Se"}, {"frequency_cm-1": 108, "symmetry": "Bg", "relative_intensity": null, "raman_active": true, "kinetic_energy": "Se 100%", "motion": "stretches Sr–Se and Ca–Se"}, {"frequency_cm-1": 109, "symmetry": "Au (∥ b)", "relative_intensity": 16, "raman_active": false, "kinetic_energy": "Sr 33%, Ba 27%, Se 21%"}, {"frequency_cm-1": 111, "symmetry": "Bu (⊥ b)", "relative_intensity": 11, "raman_active": false, "kinetic_energy": "Sr 49%, Se 21%, Ca 17%", "motion": "stretches Sr–Se"}, {"frequency_cm-1": 115, "symmetry": "Au (∥ b)", "relative_intensity": 0, "raman_active": false, "kinetic_energy": "Ca 29%, Se 27%, Sr 27%", "motion": "stretches Sr–Se"}, {"frequency_cm-1": 126, "symmetry": "Bg", "relative_intensity": null, "raman_active": true, "kinetic_energy": "Se 100%"}, {"frequency_cm-1": 128, "symmetry": "Bu (⊥ b)", "relative_intensity": 10, "raman_active": false, "kinetic_energy": "Se 56%, Sr 25%, Ca 17%", "motion": "stretches Sr–Se"}, {"frequency_cm-1": 129, "symmetry": "Ag", "relative_intensity": null, "raman_active": true, "kinetic_energy": "Se 100%"}, {"frequency_cm-1": 137, "symmetry": "Bu (⊥ b)", "relative_intensity": 100, "raman_active": false, "kinetic_energy": "Se 43%, Sr 26%, Ba 20%", "motion": "stretches Sr–Se"}, {"frequency_cm-1": 147, "symmetry": "Ag", "relative_intensity": null, "raman_active": true, "kinetic_energy": "Se 100%", "motion": "stretches Sr–Se and Ca–Se"}, {"frequency_cm-1": 147, "symmetry": "Bu (⊥ b)", "relative_intensity": 33, "raman_active": false, "kinetic_energy": "Se 45%, Sr 23%, Ca 21%", "motion": "stretches Sr–Se and Ca–Se"}, {"frequency_cm-1": 151, "symmetry": "Au (∥ b)", "relative_intensity": 75, "raman_active": false, "kinetic_energy": "Ca 65%, Se 28%", "motion": "stretches Ca–Se"}, {"frequency_cm-1": 160, "symmetry": "Ag", "relative_intensity": null, "raman_active": true, "kinetic_energy": "Se 100%"}, {"frequency_cm-1": 161, "symmetry": "Bu (⊥ b)", "relative_intensity": 80, "raman_active": false, "kinetic_energy": "Ca 61%, Se 28%", "motion": "stretches Ca–Se"}, {"frequency_cm-1": 174, "symmetry": "Bu (⊥ b)", "relative_intensity": 28, "raman_active": false, "kinetic_energy": "Ca 62%, Se 27%", "motion": "stretches Ca–Se"}, {"frequency_cm-1": 176, "symmetry": "Au (∥ b)", "relative_intensity": 70, "raman_active": false, "kinetic_energy": "Ca 69%, Se 29%", "motion": "stretches Ca–Se"}, {"frequency_cm-1": 213, "symmetry": "Bu (⊥ b)", "relative_intensity": 9, "raman_active": false, "kinetic_energy": "Ca 86%", "motion": "stretches Ca–Se"}, {"frequency_cm-1": 219, "symmetry": "Bu (⊥ b)", "relative_intensity": 41, "raman_active": false, "kinetic_energy": "Ca 86%", "motion": "stretches Ca–Se"}]}, "ground_state": {"method": "r²SCAN+rVV10", "program": "dft", "energy_above_hull_meV_per_atom": 34, "magnetic_order": "none"}, "notes_on_the_results": {"notes": ["The second strongest line, at 161 cm⁻¹, is 80% as strong as the strongest, so a small error could make them change places.", "The Born charges, as means over directions and each element's atoms, are 2.57 for Ba, 2.38 for Sr, 2.33 for Ca and −2.40 for Se."]}, "run_times": {"this_property": ["r²SCAN+rVV10 finite-difference Γ-point phonons with their ground state (8 atoms, 54 k-points): 51 s on 16 vCPUs (Intel Xeon).", "r²SCAN DFPT permittivity and Born charges with their ground state (8 atoms, 54 k-points, further k-points of its own for the field's response): 23 s on 16 vCPUs (AMD EPYC).", "Together these used 20 vCPU-minutes."]}}